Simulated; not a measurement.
{"formula": "MgAl2Te4", "space_group": "I-42m", "property": "band gap under pressure", "method": {"name": "r²SCAN+rVV10, from cells of slightly less and more volume with the shape and atoms relaxed, at 0 K", "program": "dft", "known_error": "In our tests of r²SCAN on nine mostly stiff crystals without moments, the gap's dE/d ln V was on average 1.0 eV from the measured one and its dE/dP 7 meV per GPa, though a soft crystal's error per GPa can be many times that."}, "notes": ["The slopes leave out spin–orbit coupling, which can change them.", "The remaining notes are on the crystal's structure and ground state.", "The gap in r²SCAN+rVV10 is typically 20 to 30% too narrow, by our tests.", "With spin–orbit coupling a gap in r²SCAN+rVV10 is usually too narrow, so it needn't be nearer the real one than the gap without."], "caution": "The crystal's structure or ground state is in some doubt; see the notes after the results.", "structure": {"cell": {"a": 5.959, "c": 12.593}, "sites": [["Mg", "2a", 0, 0, 0], ["Al", "4d", 0, 0.5, 0.25], ["Te", "8i", 0.2279, 0.2279, 0.3759]], "relaxed_in": "r²SCAN+rVV10", "starting_structure": "a calculated one from the Alexandria database"}, "values": {"gap_slope_with_pressure_meV_per_GPa": null, "gap_slope_with_log_volume_eV": null, "least_direct_gap_slope_with_log_volume_eV": -1.57, "hydrostatic_bulk_modulus_GPa": 33.1}, "ground_state": {"method": "r²SCAN+rVV10", "program": "dft", "energy_above_hull_meV_per_atom": 17, "band_gap_eV": 1.95, "band_gap_with_spin_orbit_eV": 1.73, "magnetic_order": "none"}, "notes_on_the_results": {"notes": ["With 2% less and more volume (steps of 0.02 in ln V), and the shape and atoms relaxed, the pressure changes by +0.69 and −0.63 GPa, which is a bulk modulus of 33.1 GPa. Each 1% of volume changes a by 0.24% and c by 0.51%.", "The r²SCAN+rVV10 gap changes by −29 meV when squeezed and by −39 meV when stretched. Those make no single slope, as the bottom of the conduction bands moves to another k-point when squeezed. The squeezed side alone gives a dE/d ln V of 1.43 eV and the stretched side −1.93, and neither counts as a result.", "The least direct gap changes by +29 meV when squeezed and by −34 meV when stretched, so its dE/d ln V is −1.57 eV and its dE/dP is 47.5 meV per GPa.", "The remaining notes are on the crystal's structure and ground state.", "The crystal lies 17 meV per atom above another structure of this formula, one built by analogy with a form of ZnAl₂Te₄, in space group I-4."]}, "run_times": {"this_property": ["r²SCAN+rVV10 relaxation in a fixed cell, 5 runs (7 atoms, 200 k-points): from 6 s (1 step) to 10 s (4 steps) on 16 vCPUs (AMD EPYC), summing to 38 s.", "r²SCAN+rVV10 single point with band energies, 3 runs (7 atoms, bands at 32 k-points): from 11 s to 13 s (both of those: 75 k-points) on 4 vCPUs (AMD EPYC), summing to 35 s.", "Together these used 12 vCPU-minutes."]}}